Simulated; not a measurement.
{"formula": "CaCrP2O7", "space_group": "P-1", "property": "infrared spectrum", "method": {"name": "r²SCAN+U (U = 1 eV on Cr), from the harmonic vibrations at Γ and the Born charges, with those charges from Berry phases, and with the electronic permittivity in HSE06", "program": "dft", "known_error": "In our tests of r²SCAN on 200 measured infrared and Raman lines of 41 crystals, half of the frequencies were within 1.6% and nine in ten within 7%, soft ones worst, but no intensity was compared with a measurement; none of those tests was on a magnet."}, "notes": ["In our tests HSE06's electronic permittivity was 5% below the measured one in MnO, and 7 to 25% below PBEsol+U's in four oxides.", "By symmetry, the optical modes are 33Ag, seen in Raman spectra alone; and 30Au, seen in infrared spectra alone.", "The lines are at their harmonic, transverse frequencies. Stability away from Γ wasn't calculated. Intensities are areas, averaged over directions and for a mole of the formula as it's written. A relative one has the largest as 100, and is null where symmetry forbids the line. Only the main shares of the kinetic energy are given. A line with no motion named may still stretch bonds.", "The remaining notes are on the crystal's structure and ground state.", "In our tests on oxides, the gap in r²SCAN with a U missed measured ones by 0.5 eV on average, and was about as often too wide as too narrow.", "r²SCAN+U can choose the wrong magnetic order, or give one to a crystal that really has none."], "caution": "Some of these results are doubtful; see the notes after them.", "values": {"infrared_active_lines": 30, "strongest_line_cm-1": 1122, "its_intensity_km_per_mol": 1282, "total_intensity_km_per_mol": 7779, "highest_polar_longitudinal_frequency_cm-1": 1244, "lines": [{"frequency_cm-1": 71, "symmetry": "Ag", "relative_intensity": null, "raman_active": true, "kinetic_energy": "O 64%, Cr 20%"}, {"frequency_cm-1": 104, "symmetry": "Ag", "relative_intensity": null, "raman_active": true, "kinetic_energy": "O 53%, Cr 30%"}, {"frequency_cm-1": 111, "symmetry": "Au", "relative_intensity": 3, "raman_active": false, "kinetic_energy": "O 49%, Ca 32%"}, {"frequency_cm-1": 114, "symmetry": "Ag", "relative_intensity": null, "raman_active": true, "kinetic_energy": "Ca 41%, O 26%, Cr 20%"}, {"frequency_cm-1": 114, "symmetry": "Au", "relative_intensity": 3, "raman_active": false, "kinetic_energy": "O 40%, Ca 34%"}, {"frequency_cm-1": 132, "symmetry": "Ag", "relative_intensity": null, "raman_active": true, "kinetic_energy": "O 52%, Ca 24%, P 22%"}, {"frequency_cm-1": 136, "symmetry": "Ag", "relative_intensity": null, "raman_active": true, "kinetic_energy": "O 39%, Ca 31%, Cr 17%"}, {"frequency_cm-1": 150, "symmetry": "Ag", "relative_intensity": null, "raman_active": true, "kinetic_energy": "O 51%, Ca 23%, P 22%"}, {"frequency_cm-1": 154, "symmetry": "Au", "relative_intensity": 5, "raman_active": false, "kinetic_energy": "O 44%, Ca 41%"}, {"frequency_cm-1": 171, "symmetry": "Au", "relative_intensity": 13, "raman_active": false, "kinetic_energy": "Cr 62%, O 26%"}, {"frequency_cm-1": 180, "symmetry": "Ag", "relative_intensity": null, "raman_active": true, "kinetic_energy": "Cr 59%, O 21%"}, {"frequency_cm-1": 185, "symmetry": "Ag", "relative_intensity": null, "raman_active": true, "kinetic_energy": "O 73%, P 19%"}, {"frequency_cm-1": 196, "symmetry": "Ag", "relative_intensity": null, "raman_active": true, "kinetic_energy": "O 58%, Ca 18%"}, {"frequency_cm-1": 198, "symmetry": "Au", "relative_intensity": 4, "raman_active": false, "kinetic_energy": "O 70%"}, {"frequency_cm-1": 203, "symmetry": "Au", "relative_intensity": 8, "raman_active": false, "kinetic_energy": "O 56%, Ca 33%"}, {"frequency_cm-1": 218, "symmetry": "Au", "relative_intensity": 2, "raman_active": false, "kinetic_energy": "O 87%"}, {"frequency_cm-1": 220, "symmetry": "Ag", "relative_intensity": null, "raman_active": true, "kinetic_energy": "Ca 47%, O 41%"}, {"frequency_cm-1": 228, "symmetry": "Au", "relative_intensity": 8, "raman_active": false, "kinetic_energy": "O 70%, Ca 22%", "motion": "bends P₂O₇ groups"}, {"frequency_cm-1": 240, "symmetry": "Ag", "relative_intensity": null, "raman_active": true, "kinetic_energy": "O 81%"}, {"frequency_cm-1": 244, "symmetry": "Au", "relative_intensity": 6, "raman_active": false, "kinetic_energy": "O 67%, Ca 21%"}, {"frequency_cm-1": 246, "symmetry": "Ag", "relative_intensity": null, "raman_active": true, "kinetic_energy": "O 48%, Ca 34%"}, {"frequency_cm-1": 284, "symmetry": "Ag", "relative_intensity": null, "raman_active": true, "kinetic_energy": "O 48%, Cr 30%, Ca 18%"}, {"frequency_cm-1": 298, "symmetry": "Au", "relative_intensity": 9, "raman_active": false, "kinetic_energy": "O 38%, Ca 38%"}, {"frequency_cm-1": 308, "symmetry": "Ag", "relative_intensity": null, "raman_active": true, "kinetic_energy": "O 63%, Cr 19%"}, {"frequency_cm-1": 321, "symmetry": "Au", "relative_intensity": 14, "raman_active": false, "kinetic_energy": "O 63%, Cr 25%"}, {"frequency_cm-1": 321, "symmetry": "Au", "relative_intensity": 12, "raman_active": false, "kinetic_energy": "O 54%, Cr 31%"}, {"frequency_cm-1": 328, "symmetry": "Ag", "relative_intensity": null, "raman_active": true, "kinetic_energy": "O 57%, Cr 18%"}, {"frequency_cm-1": 346, "symmetry": "Au", "relative_intensity": 2, "raman_active": false, "kinetic_energy": "O 80%", "motion": "bends P₂O₇ groups"}, {"frequency_cm-1": 361, "symmetry": "Ag", "relative_intensity": null, "raman_active": true, "kinetic_energy": "O 84%", "motion": "bends P₂O₇ groups"}, {"frequency_cm-1": 366, "symmetry": "Ag", "relative_intensity": null, "raman_active": true, "kinetic_energy": "O 79%", "motion": "bends P₂O₇ groups"}, {"frequency_cm-1": 377, "symmetry": "Au", "relative_intensity": 14, "raman_active": false, "kinetic_energy": "O 66%, Cr 24%", "motion": "bends P₂O₇ groups"}, {"frequency_cm-1": 392, "symmetry": "Ag", "relative_intensity": null, "raman_active": true, "kinetic_energy": "O 82%", "motion": "bends P₂O₇ groups"}, {"frequency_cm-1": 408, "symmetry": "Au", "relative_intensity": 5, "raman_active": false, "kinetic_energy": "O 84%", "motion": "bends P₂O₇ groups"}, {"frequency_cm-1": 440, "symmetry": "Ag", "relative_intensity": null, "raman_active": true, "kinetic_energy": "O 87%", "motion": "bends P₂O₇ groups"}, {"frequency_cm-1": 447, "symmetry": "Au", "relative_intensity": 2, "raman_active": false, "kinetic_energy": "O 91%", "motion": "bends P₂O₇ groups"}, {"frequency_cm-1": 464, "symmetry": "Ag", "relative_intensity": null, "raman_active": true, "kinetic_energy": "O 91%", "motion": "bends P₂O₇ groups"}, {"frequency_cm-1": 477, "symmetry": "Au", "relative_intensity": 4, "raman_active": false, "kinetic_energy": "O 88%", "motion": "bends P₂O₇ groups"}, {"frequency_cm-1": 522, "symmetry": "Au", "relative_intensity": 8, "raman_active": false, "kinetic_energy": "O 74%, P 24%", "motion": "bends P₂O₇ groups"}, {"frequency_cm-1": 532, "symmetry": "Ag", "relative_intensity": null, "raman_active": true, "kinetic_energy": "O 77%, P 20%", "motion": "bends P₂O₇ groups"}, {"frequency_cm-1": 533, "symmetry": "Au", "relative_intensity": 10, "raman_active": false, "kinetic_energy": "O 70%, P 30%", "motion": "bends P₂O₇ groups"}, {"frequency_cm-1": 540, "symmetry": "Au", "relative_intensity": 51, "raman_active": false, "kinetic_energy": "O 70%, P 27%", "motion": "bends P₂O₇ groups"}, {"frequency_cm-1": 547, "symmetry": "Ag", "relative_intensity": null, "raman_active": true, "kinetic_energy": "O 75%, P 22%", "motion": "bends P₂O₇ groups"}, {"frequency_cm-1": 565, "symmetry": "Ag", "relative_intensity": null, "raman_active": true, "kinetic_energy": "O 64%, P 35%", "motion": "bends P₂O₇ groups"}, {"frequency_cm-1": 568, "symmetry": "Au", "relative_intensity": 6, "raman_active": false, "kinetic_energy": "O 72%, P 24%", "motion": "bends P₂O₇ groups"}, {"frequency_cm-1": 580, "symmetry": "Ag", "relative_intensity": null, "raman_active": true, "kinetic_energy": "O 75%, P 23%", "motion": "bends P₂O₇ groups"}, {"frequency_cm-1": 607, "symmetry": "Au", "relative_intensity": 4, "raman_active": false, "kinetic_energy": "O 75%, P 23%", "motion": "bends P₂O₇ groups"}, {"frequency_cm-1": 612, "symmetry": "Ag", "relative_intensity": null, "raman_active": true, "kinetic_energy": "O 70%, P 26%", "motion": "bends P₂O₇ groups"}, {"frequency_cm-1": 731, "symmetry": "Au", "relative_intensity": 11, "raman_active": false, "kinetic_energy": "P 52%, O 47%", "motion": "stretches P–O symmetrically"}, {"frequency_cm-1": 737, "symmetry": "Ag", "relative_intensity": null, "raman_active": true, "kinetic_energy": "P 50%, O 50%", "motion": "stretches P–O symmetrically"}, {"frequency_cm-1": 938, "symmetry": "Au", "relative_intensity": 81, "raman_active": false, "kinetic_energy": "O 83%, P 17%", "motion": "stretches P–O"}, {"frequency_cm-1": 942, "symmetry": "Ag", "relative_intensity": null, "raman_active": true, "kinetic_energy": "O 82%, P 18%", "motion": "stretches P–O"}, {"frequency_cm-1": 1023, "symmetry": "Au", "relative_intensity": 11, "raman_active": false, "kinetic_energy": "O 98%", "motion": "stretches P–O"}, {"frequency_cm-1": 1026, "symmetry": "Ag", "relative_intensity": null, "raman_active": true, "kinetic_energy": "O 95%", "motion": "stretches P–O antisymmetrically"}, {"frequency_cm-1": 1041, "symmetry": "Au", "relative_intensity": 60, "raman_active": false, "kinetic_energy": "O 75%, P 25%", "motion": "stretches P–O"}, {"frequency_cm-1": 1046, "symmetry": "Ag", "relative_intensity": null, "raman_active": true, "kinetic_energy": "O 76%, P 24%", "motion": "stretches P–O"}, {"frequency_cm-1": 1064, "symmetry": "Au", "relative_intensity": 97, "raman_active": false, "kinetic_energy": "O 64%, P 36%", "motion": "stretches P–O"}, {"frequency_cm-1": 1083, "symmetry": "Ag", "relative_intensity": null, "raman_active": true, "kinetic_energy": "O 60%, P 40%", "motion": "stretches P–O antisymmetrically"}, {"frequency_cm-1": 1090, "symmetry": "Ag", "relative_intensity": null, "raman_active": true, "kinetic_energy": "O 62%, P 38%", "motion": "stretches P–O antisymmetrically"}, {"frequency_cm-1": 1122, "symmetry": "Au", "relative_intensity": 100, "raman_active": false, "kinetic_energy": "O 56%, P 44%", "motion": "stretches P–O antisymmetrically"}, {"frequency_cm-1": 1127, "symmetry": "Ag", "relative_intensity": null, "raman_active": true, "kinetic_energy": "O 56%, P 43%", "motion": "stretches P–O antisymmetrically"}, {"frequency_cm-1": 1132, "symmetry": "Au", "relative_intensity": 21, "raman_active": false, "kinetic_energy": "O 60%, P 40%", "motion": "stretches P–O antisymmetrically"}, {"frequency_cm-1": 1154, "symmetry": "Au", "relative_intensity": 33, "raman_active": false, "kinetic_energy": "O 56%, P 44%", "motion": "stretches P–O antisymmetrically"}, {"frequency_cm-1": 1173, "symmetry": "Ag", "relative_intensity": null, "raman_active": true, "kinetic_energy": "O 57%, P 42%", "motion": "stretches P–O antisymmetrically"}]}, "structure": {"cell": {"a": 6.239, "b": 6.467, "c": 7.058, "alpha": 82.7, "beta": 88.43, "gamma": 68.1}, "sites": [["Ca", "2i", 0.2152, 0.2637, 0.3829], ["Cr", "2i", 0.2309, 0.8855, 0.836], ["P", "2i", 0.2638, 0.7747, 0.3739], ["P", "2i", 0.3319, 0.3493, 0.8822], ["O", "2i", 0.103, 0.988, 0.2534], ["O", "2i", 0.1458, 0.6207, 0.4585], ["O", "2i", 0.1639, 0.5911, 0.8713], ["O", "2i", 0.2477, 0.1986, 0.7831], ["O", "2i", 0.3865, 0.8498, 0.5186], ["O", "2i", 0.4257, 0.2486, 0.0852], ["O", "2i", 0.4479, 0.6307, 0.2345]], "relaxed_in": "r²SCAN+U (U = 1 eV on Cr)", "starting_structure": "a measured one from the Crystallography Open Database"}, "ground_state": {"method": "r²SCAN+U", "program": "dft", "energy_above_hull_meV_per_atom": 15, "magnetic_order": "antiferromagnetic"}, "notes_on_the_results": {"notes": ["The second strongest line, at 1064 cm⁻¹, is 97% as strong as the strongest, so a small error could make them change places.", "The Born charges, as means over directions and each element's atoms, are 2.54 for Ca, 2.26 for Cr, 3.65 for P and −1.73 for O."]}, "run_times": {"this_property": ["r²SCAN+U finite-difference Γ-point phonons with their ground state (44 atoms, 32 k-points, spin-polarised): 4.0 h on 16 vCPUs (Intel Xeon).", "r²SCAN+U single point with Berry-phase polarisation, 67 runs (44 atoms, 50 k-points, spin-polarised): 3.5 to 7.9 min each on 16 vCPUs, summing to 5.6 h.", "HSE06 single point (44 atoms, 12 k-points, spin-polarised): 10 min on 16 vCPUs (AMD EPYC).", "HSE06 DFPT permittivity and Born charges with their ground state (44 atoms, 12 k-points, spin-polarised): 30 min on 32 vCPUs (AMD EPYC).", "Together these used 172 vCPU-hours."]}}